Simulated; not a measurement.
{"formula": "Rb6OBr4", "space_group": "R-3c", "property": "Raman spectrum", "method": {"name": "harmonic modes at Γ, from force constants by displacements in r²SCAN+rVV10, and Born charges and Raman tensors by perturbation theory in r²SCAN, with Placzek's formula for a powder's areas at 532 nm and 300 K, off resonance", "program": "The DFT code, with our own scripts for the modes, their symmetries and their areas", "known_error": "In our tests on 40 insulators, half of 110 measured Raman lines were met within 1.4%, and nine in ten within 7%; the line of largest area was the one that is measured strongest in 8 of 10 crystals (whose spectra we took from memory), and no efficiency was set against a measured one."}, "notes": ["Strongest means of largest area. Widths aren't calculated, and a narrow line may stand taller.", "The remaining notes are on the crystal's structure and ground state.", "The gap in r²SCAN+rVV10 is typically 20 to 30% too narrow, by our tests."], "caution": "Some of these results are doubtful; see the notes after them.", "values": {"lines_allowed_by_symmetry": 14, "strongest_line_cm-1": 120, "strongest_line_percent_of_area": 69, "strongest_line_efficiency_1e-9_per_cm_per_sr": 64, "total_efficiency_1e-9_per_cm_per_sr": 93, "lines": [{"frequency_cm-1": 24, "symmetry": "Eg", "area_percent_of_strongest": null, "kinetic_energy_and_motion": "Br 55%, Rb 45%"}, {"frequency_cm-1": 45, "symmetry": "A1g", "area_percent_of_strongest": null, "kinetic_energy_and_motion": "Rb 53%, Br 47%"}, {"frequency_cm-1": 57, "symmetry": "Eg", "area_percent_of_strongest": 5, "kinetic_energy_and_motion": "Br 63%, Rb 37%"}, {"frequency_cm-1": 65, "symmetry": "Eg", "area_percent_of_strongest": 3, "kinetic_energy_and_motion": "Rb 82%, Br 18%"}, {"frequency_cm-1": 65, "symmetry": "Eg", "area_percent_of_strongest": 1, "kinetic_energy_and_motion": "Br 59%, Rb 41%"}, {"frequency_cm-1": 70, "symmetry": "A1g", "area_percent_of_strongest": "<1", "kinetic_energy_and_motion": "Br 51%, Rb 49%"}, {"frequency_cm-1": 72, "symmetry": "Eg", "area_percent_of_strongest": 3, "kinetic_energy_and_motion": "Br 67%, Rb 33%"}, {"frequency_cm-1": 82, "symmetry": "Eg", "area_percent_of_strongest": 14, "kinetic_energy_and_motion": "Rb 89%"}, {"frequency_cm-1": 83, "symmetry": "Eg", "area_percent_of_strongest": 4, "kinetic_energy_and_motion": "Rb 87%"}, {"frequency_cm-1": 87, "symmetry": "Eg", "area_percent_of_strongest": 1, "kinetic_energy_and_motion": "Rb 54%, Br 46%"}, {"frequency_cm-1": 96, "symmetry": "A1g", "area_percent_of_strongest": 4, "kinetic_energy_and_motion": "Rb 98%"}, {"frequency_cm-1": 97, "symmetry": "Eg", "area_percent_of_strongest": 4, "kinetic_energy_and_motion": "Rb 76%, Br 24%"}, {"frequency_cm-1": 104, "symmetry": "Eg", "area_percent_of_strongest": 5, "kinetic_energy_and_motion": "Rb 57%, Br 43%"}, {"frequency_cm-1": 120, "symmetry": "A1g", "area_percent_of_strongest": 100, "kinetic_energy_and_motion": "Rb 100%"}], "optical_modes_by_where_symmetry_allows_them": {"Raman": "4A1g + 10Eg", "infrared": "6A2u + 11Eu", "neither Raman nor infrared": "5A1u + 6A2g"}, "mean_electronic_permittivity": 2.61}, "structure": {"cell": {"a": 12.864, "c": 16.465}, "sites": [["Rb", "36f", 0.0253, 0.1823, 0.4041], ["O", "6b", 0, 0, 0], ["Br", "6a", 0, 0, 0.25], ["Br", "18e", 0.3711, 0, 0.25]], "relaxed_in": "r²SCAN+rVV10", "starting_structure": "a measured one from the Crystallography Open Database"}, "ground_state": {"method": "r²SCAN+rVV10", "program": "dft", "energy_above_hull_meV_per_atom": 0, "magnetic_order": "none"}, "notes_on_the_results": {"notes": ["Its lines under 50 cm⁻¹ aren't counted among the strongest, in the shares or in the efficiencies. They lie close to the laser's own line, and their areas go nearly as the inverse square of an unsure frequency. As calculated, and in percent of the strongest line above 50 cm⁻¹, those areas are 13 at 24 and 10 at 45 cm⁻¹.", "In the vibration at 120 cm⁻¹, with the largest move of an atom taken as 0.1 Å, the first-order changes of length include +0.10 Å for Rb–O (2.71 Å long) and −0.10 to +0.02 Å for Rb–Br (3.36 to 3.64 Å long, and changing most at 3.64).", "For the three strongest lines above 50 cm⁻¹, the sites with at least 15% of the kinetic energy are: Rb (100%) in the A1g line at 120 cm⁻¹; Rb (89%) in the Eg line at 82 cm⁻¹; Br2 (53%) and Rb (37%) in the Eg line at 57 cm⁻¹. An element's sites are numbered in the structure's order.", "With a least direct gap of only 1.98 eV in r²SCAN+rVV10, the Raman strengths are rough, and in our test a gap of 1.2 eV gave ZnO the wrong strongest line. They grow fast as a gap narrows, so any error in the gap shows in them, and a laser of 2.33 eV that is near the real gap, or above it, gives other strengths, by resonance.", "A separate calculation of its harmonic spectrum, by frozen waves, found no imaginary mode at its own wavevectors."]}, "run_times": {"this_property": ["r²SCAN+rVV10 finite-difference Γ-point phonons with their ground state (22 atoms, 3×3×3 k-mesh): 1.7 min on 16 vCPUs (AMD EPYC).", "r²SCAN DFPT permittivity and Born charges with their ground state (22 atoms, 3×3×3 k-mesh, further k-points of its own for the field's response): 21 s on 16 vCPUs (AMD EPYC).", "r²SCAN DFPT Raman tensors and χ⁽²⁾ with their ground state (22 atoms, 3×3×3 k-mesh, further k-points of its own for the field's response): 4.8 min on 16 vCPUs (Intel Xeon).", "Together these used 1.8 vCPU-hours."]}}